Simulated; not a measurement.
{"step": "CH3N(C)CH2CNCH3* → CH3N(C)CH2CNCH2* + H*", "face": "Co(0001)", "about": "Part of a network of reactions for the thermal atomic layer deposition of Co on itself. The slab was cut from the crystal at rev-vdW-DF2's lattice (a = 2.478, c = 4.003 Å), and is 6.0 Å thick, with its lowest 50% of atoms held. It's a magnet in rev-vdW-DF2, with up to 1.7 μB on an atom, and the learned potentials that proposed its structures take no spin. In rev-vdW-DF2's tests of this slab with Cl, CO and an adatom, a finer k-mesh than the energies' moved an energy of adsorption by up to 0.02 eV (1.2%), a wider cell (where the site was the same) by 0.01 eV (0.7%), and more held layers by 0.02 eV (0.9%), where the percentages are of those energies' mean size. r²SCAN+rVV10 makes the clean slab a stronger magnet than rev-vdW-DF2 does (1.80 μB an atom against 1.67), and can stand apart on it: counted from CH₄ and H₂, it puts a C atom 0.67 eV higher, against at most 0.13 on the pure metals without spin.", "method": "Plane-wave PAW DFT in our DFT code. rev-vdW-DF2 made the structures and vibrations, from starts that learned potentials proposed, and r²SCAN+rVV10, optB88-vdW and RPBE are single points on those structures. optB88-vdW is close kin to rev-vdW-DF2, so their agreement shows little, and RPBE has no dispersion, so it binds large fragments too weakly. A star marks what is adsorbed. Each fragment is alone in its cell on a clean face, where a film that grows is crowded and rough. Energies are electronic, with no zero-point energy unless they say so. The slab is Co64, with its lowest 32 atoms held, in a cell of 0.85 nm² by 22.5 Å, with a dipole correction. Its k-mesh is 2×2 shifted for structures and 3×3 shifted for energies, which are extrapolated from a Gaussian smearing of 0.2 eV. Each energy had a search for lower electronic states. rev-vdW-DF2's also tested for a magnet, and the other methods have spin only where it found one. Wavenumbers are with the slab held still, so by the reduced mass the stretch of a bond to one of its atoms is too low, by up to about half where that atom is much the lighter. Reactants and products are each at their lowest found, and apart, from runs that aren't among those timed here. Atoms count as bonded within 1.22 times the sum of their covalent radii plus 0.1 Å, and hollows of different stacking aren't told apart.", "search": "The learned potential PET-MAD began 18 scans and 40 guesses with the bonds half made, and refined the lowest, which it also tried at 24 other places. Another learned potential climbed from 32 copies of the lowest tops. DFT tried 4 of the lowest paths, and a lower one may exist. Moves between sites and conformers are taken to be faster than the step. One calculator jumped between all these structures, which is the likely cause of any warning on its trajectory's energy.", "known_errors": ["Against 15 barriers of small molecules on Ru, Rh, Ir and NiAl, derived from measurements (three are those of functionals that match molecular beams, one of them RPBE), the mean absolute error was 0.41 eV (46% of the mean size) in rev-vdW-DF2, 0.50 (55%) in r²SCAN+rVV10, 0.35 (39%) in optB88-vdW and 0.16 (18%) in RPBE. On average rev-vdW-DF2 put the 7 from the gas 0.56 eV (77%) too low, the 5 splittings on the surface 0.29 eV (31%) too low and the 3 recombinations 0.28 eV (22%) too high. In rev-vdW-DF2, 29 differences between them of over 0.2 eV (0.87 on average) were 58% off, and 86% had the right sign. So rev-vdW-DF2 missed our pass mark (0.2 eV and 25%, with differences under 50% off and 85% right in sign). RPBE met it. Trends between faces are barely tested. No measured case had a halogen, a precursor or a large ligand, or was on Mo or a silicide.", "A random 162 steps were searched again on PET-MAD alone, about three times as hard and from another seed. In rev-vdW-DF2 its top was over 0.1 eV lower (about 14% of a typical barrier) in 24, and that much higher in 11. Only 10 of the lower ones were converged saddles that lead to the products, and those were at most 0.5 eV lower.", "As a test of the program alone, VASP made r²SCAN+rVV10 single points on the same structures for 1099 steps of smaller fragments without spin. Its barriers differed from our DFT code's by a mean 0.004 eV (0.6% of their mean size), and by at most 0.03."], "outcome": "The top is a saddle that was converged on DFT's forces, with a negative curvature along its mode. DFT relaxations from its two sides gave the structures before and after it. Those could stop at 0.05 eV/Å, so either may be a shelf and no true minimum.", "top_above_the_reactants_eV": {"rev-vdW-DF2": 1.04, "r²SCAN+rVV10": 1.32, "optB88-vdW": 1.12, "RPBE": 1.3, "range": "0.28 eV, 23% of their mean size (0.28 eV without RPBE)"}, "reaction_energy_eV": {"rev-vdW-DF2": 0.41, "r²SCAN+rVV10": 0.73, "optB88-vdW": 0.47, "RPBE": 0.68, "range": "0.32 eV, 56% of their mean size (0.32 eV without RPBE)", "signs": "agree"}, "rates": {"about": "By transition-state theory, at kT/h over the highest in free energy of the top and the two sides, with no tunnelling, diffusion or count of equivalent paths. Where two fragments meet, a constant is per site, and is to be multiplied by both coverages. The adsorbate's atoms vibrate harmonically on a rigid slab, with imaginary modes and those under 50 cm⁻¹ raised to that, which understates the entropy of what is loosely bound.", "°C": [200, 300, 400], "forward": {"rev-vdW-DF2_zero_point_change_to_the_top_eV": -0.16, "rev-vdW-DF2_prefactor_over_the_top_at_300_°C_per_s": "2.3e+12", "log10_rate_constant_per_s": {"rev-vdW-DF2": [3.0, 4.7, 5.8], "r²SCAN+rVV10": [-0.1, 2.2, 3.7], "optB88-vdW": [2.1, 4.0, 5.3], "RPBE": [0.1, 2.3, 3.9], "range": [3.1, 2.5, 2.1], "range_without_RPBE": [3.1, 2.5, 2.1]}}, "backward": {"rev-vdW-DF2_zero_point_change_to_the_top_eV": -0.02, "rev-vdW-DF2_prefactor_over_the_top_at_300_°C_per_s": "1.6e+13", "log10_rate_constant_per_s": {"rev-vdW-DF2": [6.7, 7.9, 8.7], "r²SCAN+rVV10": [7.1, 8.2, 9.0], "optB88-vdW": [6.5, 7.7, 8.6], "RPBE": [6.7, 7.9, 8.7], "range": [0.6, 0.5, 0.4], "range_without_RPBE": [0.6, 0.5, 0.4]}}}, "in_rev-vdW-DF2": {"apart": {"CH3N(C)CH2CNCH3*": "C to 3 Co (×2); N to 2 Co", "CH3N(C)CH2CNCH2*": "C to 3 Co; C to 2 Co; N to 2 Co; C to 1 Co", "H*": "H to 3 Co"}, "along_the_path": {"before": {"eV_against_the_top_on_the_structures_mesh": -0.85, "parting_C12–H13_Å": 1.1, "bonded": "C to 3 Co; C to 2 Co; N to 2 Co"}, "top": {"eV_against_the_top_on_the_structures_mesh": 0.0, "parting_C12–H13_Å": 1.53, "bonded": "C to 3 Co; C to 2 Co; N to 2 Co; C to 1 Co; H to 1 Co"}, "after": {"eV_against_the_top_on_the_structures_mesh": -0.5, "parting_C12–H13_Å": 2.41, "bonded": "C to 3 Co; C to 2 Co; N to 2 Co; C to 1 Co; H to 3 Co"}}, "at_the_top": {"bonds_to_the_slab_Å": {"C1–Co(s)": [1.81, 1.85, 2.05], "C10–Co(s)": [1.95, 1.97], "N11–Co(s)": [1.89, 2.19], "C12–Co(s)": [2.12], "H13–Co(s)": [1.56]}, "own_bonds_Å": {"C1–N2": 1.35, "N2–C3": 1.45, "N2–C7": 1.46, "C7–C10": 1.51, "C10–N11": 1.38, "N11–C12": 1.41}, "bader_charge_e": -0.96, "bader_charges_e": {"C1": 0.03, "N2": -1.11, "C3": 0.34, "C7": 0.34, "C10": 0.16, "N11": -1.14, "C12": 0.28}, "work_function_eV": {"clean": 5.21, "with_it": 3.52}, "d_band_centre_of_the_bonded_atoms_when_clean_eV": -1.39, "moment_of_the_cell_μB": {"clean": 106.89, "with_it": 102.71}, "largest_move_of_a_slab_atom_Å": 0.21, "wavenumbers_cm-1": "955i 74 100 122 152 166 195 212 236 292 300 333 376 410 422 486 632 676 848 891 912 954 1041 1067 1084 1090 1152 1154 1196 1234 1293 1365 1395 1407 1421 1422 1474 1742 2857 2904 2917 2955 2970 3031 3047", "structure_Å": "C1 0.00 0.00 1.28; N2 -0.58 -0.07 2.49; C3 -0.37 -1.15 3.44; H4 -1.32 -1.65 3.68; H5 0.08 -0.76 4.37; H6 0.32 -1.87 2.99; C7 -1.45 1.05 2.83; H8 -0.97 1.69 3.60; H9 -2.40 0.67 3.25; C10 -1.63 1.82 1.54; N11 -2.24 3.05 1.53; C12 -3.39 3.48 2.24; H13 -4.73 3.56 1.49; H14 -3.29 4.49 2.64; H15 -3.78 2.74 2.96; Co(s) -1.41 -0.77 -0.01; Co(s) -0.24 1.48 0.19; Co(s) 1.12 -0.73 0.06; Co(s) -2.69 1.33 -0.02; Co(s) -3.88 3.57 0.18; Co(s) -1.36 3.71 -0.01"}}, "doubts": ["Some of these results are doubtful; see the notes after them."], "notes_on_the_results": {"doubts": ["CH3N(C)CH2CNCH2* changes the cell's moment by -4.2 μB in rev-vdW-DF2, but by -1.8 in r²SCAN+rVV10, so their magnetic states may differ.", "The top changes the cell's moment by -4.2 μB in rev-vdW-DF2, but by -1.7 in r²SCAN+rVV10, so their magnetic states may differ."]}, "run_times": ["a search for a fragment's poses with the learned potential PET-MAD (79 atoms): 468 s on 16 vCPUs (Intel Xeon).", "a search for a step's saddles with the learned potential PET-MAD (79 atoms): 603 s on 16 vCPUs (AMD EPYC).", "rev-vdW-DF2 search for a saddle and its ends in our DFT code, with the learned potential PET-MAD choosing the steps, 2 runs (79 atoms): 771 to 2,079 s each on 16 vCPUs (AMD EPYC, Intel Xeon).", "rev-vdW-DF2 relaxation of a slab in our DFT code (64 atoms): 82 s on 16 vCPUs (Intel Xeon).", "rev-vdW-DF2 single point on a slab in our DFT code, with a search for lower electronic states, 3 runs (64 to 79 atoms): 138 to 294 s each on 16 vCPUs (AMD EPYC, Intel Xeon).", "r²SCAN+rVV10 single point on a slab in our DFT code, with a search for lower electronic states, 2 runs (64 to 79 atoms): 241 to 413 s each on 16 vCPUs (AMD EPYC).", "optB88-vdW single point on a slab in our DFT code, with a search for lower electronic states, 2 runs (64 to 79 atoms): 277 to 372 s each on 16 vCPUs (Intel Xeon).", "RPBE single point on a slab in our DFT code, with a search for lower electronic states, 2 runs (64 to 79 atoms): 124 to 212 s each on 16 vCPUs (AMD EPYC).", "searches for saddles and their ends with a learned potential, and not DFT (79 atoms): 18 s on one shared H100.", "rev-vdW-DF2 force constants of an adsorbate by finite differences in our DFT code, 3 runs (79 atoms): 600 to 1,058 s each on 16 vCPUs (AMD EPYC, Intel Xeon)."]}